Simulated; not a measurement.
{"formula": "Rh2HfGe", "space_group": "Cmcm", "property": "plasma frequency and Fermi velocity", "method": {"name": "r²SCAN", "program": "The DFT code and BoltzTraP2 26.3.1", "known_error": "In our tests on 28 metals, its plasma frequencies missed the measured ones by 13% in the median and were mostly too high, most of all in the magnets Fe and FeSn, at 1.7 and 2.6 times the measured."}, "notes": ["BoltzTraP2 interpolated the bands from 1834 irreducible k-points. The sums over the Fermi surface are at 300 K, without spin–orbit coupling. The plasma frequency is Drude's, unscreened. All electrons are taken to have one mean free path λ, which isn't calculated. Correlations that make electrons heavier are left out."], "values": {"plasma_frequency_eV": 3.55, "rms_fermi_velocity_1e5_m_per_s": 3.86, "resistivity_times_mean_free_path_1e-16_ohm_m2": 16.4, "lowest_plasma_frequency_eV": 2.72, "highest_plasma_frequency_eV": 4.68, "resistivity_times_mean_free_path_along_best_axis_1e-16_ohm_m2": 9.75, "resistivity_times_mean_free_path_along_worst_axis_1e-16_ohm_m2": 26.2}, "structure": {"cell": {"a": 3.263, "b": 10.782, "c": 7.18}, "sites": [["Rh", "8f", 0, 0.1301, 0.047], ["Hf", "4c", 0, 0.4716, 0.25], ["Ge", "4c", 0, 0.746, 0.25]], "relaxed_in": "r²SCAN", "starting_structure": "a calculated one from the Open Quantum Materials Database"}, "ground_state": {"method": "r²SCAN", "program": "dft", "energy_above_hull_meV_per_atom": 48, "magnetic_order": "none"}, "notes_on_the_results": {"notes": ["The plasma frequency is 4.68 eV along a, 2.92 along b and 2.72 along c, with a root mean square of 3.55. On their own k-mesh, these sums have 0.51 states per eV and atom at the Fermi level.", "The resistivity times λ is 9.75 × 10⁻¹⁶ Ω m² along a, 23.6 along b and 26.2 along c, with a harmonic mean of 16.4."]}, "run_times": {"this_property": ["r²SCAN single point with band energies (8 atoms, 400 k-points, bands at 120 k-points): 14 s on 4 vCPUs (AMD EPYC).", "r²SCAN single point with band energies, 7 runs (8 atoms, 400 k-points): from 11 s (bands at 285 k-points) to 20 s (bands at 917 k-points) on 16 vCPUs (AMD EPYC), summing to 99 s.", "BoltzTraP2, band interpolation and Boltzmann transport, 4 runs (8 atoms): from 5 s (4 bands, 120 irreducible k-points) to 29 s (5 bands, 1,834 irreducible k-points) on 4 vCPUs (AMD EPYC), summing to 48 s.", "Together these used 31 vCPU-minutes."]}}